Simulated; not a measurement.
{"film": "amorphous Ga–Zn oxide (Ga:Zn = 1:1)", "defect": "an oxygen vacancy", "series": "Oxygen vacancies in amorphous Ga–Zn oxide (Ga:Zn = 1:1), from site to site", "method": "Plane-wave PAW DFT in our DFT code, at the one k-point (¼, ¼, ¼) and at the film's own fixed lattice. r²SCAN found the structures, with the middle of a smooth cutoff at 330 eV in the searches and then at 540 eV. HSE06, DD-PBE0 and HISS are single points at those structures, at 510 eV. DD-PBE0 has 1/ε∞ = 0.306 of exact exchange, by the film's calculated ε∞, and HISS is a double range-separated hybrid. An even number of electrons was relaxed without spin, and then tested for a lower magnetic state in r²SCAN, but in the hybrids only at saddles with a narrow gap. \"HSE06, relaxed\" is no single point, but has each structure converged again in HSE06. At each charge DFT relaxed starting structures about the site, and for a full shell that stayed there a learned potential proposed more. The lowest form at the site was taken, which needn't be the lowest in the cell. Where hops were searched, it then settled, step by step, into any lower minimum that it reaches with its electrons kept, either over less than 0.2 eV or, if that minimum is no hop away, by a way no higher than its lowest hop. Values are for the settled form unless they say otherwise. A vacancy lies at that O site of the perfect film which is left over when all O are matched to those by the least movement, so it can move while trapped electrons stay on some of the same metals. An ionised one often settles at another site, and its main level then includes that move. Annealing, which wasn't done, would let an ionised one find lower sites and the glass close up further about it, and so raise its levels. A formation energy has the Fermi level at the conduction edge, counts O from ½O₂ and H from ½H₂ at rest, and has Kumagai and Oba's correction for a charge's images. A level (q/q′) is the Fermi level at which those charges tie. Levels are counted from the same method's conduction edge in the perfect cell, with its atoms at rest, so a negative one is in the gap and a positive one in the band. That edge is at Γ, from a 2×2×2 mesh. Electrons that spread over more than a quarter of the atoms are the band's, and give no value. Atoms' shares and charges, lengths and harmonic wavenumbers are r²SCAN's. A free energy adds the ideal gas and three modes for each atom that comes or goes, and no other change in the film's vibrations or edges. To see whether the glass itself had relaxed, each full shell's form was undone, with any missing O put back in the best of up to 25 holes. A form one hop away wasn't, and may include such a gain. It's the end of one of the lowest few hops, and others may end lower. In, Ga and Zn count as bonded to O within 2.65, 2.35 and 2.5 Å, and to H within 2.45, 2.2 and 2.25. A bond to O is broken or made if it passes that by 0.15 Å on both sides. Coordinates are in Å from the O, the vacant site, the H or the middle of two H.", "film's_making": "The film is modelled by 8 cubic, periodic and stoichiometric cells of 162 atoms, with no surface and no hydrogen of their own. A learned potential cooled each from a melt, at 10 K/ps from 1,900 to 700 K, at no pressure. r²SCAN relaxed the cells to zero pressure, though a cube keeps a shear stress of about 1 GPa, and aged them: it put a vacancy (neutral, and +2) or a proton at each O, or a hydride beside each metal atom, relaxed, undid that and relaxed again, and kept any form that was over 0.04 eV lower with no O–O or metal–metal bond. A wider search can still find lower ones. A sputtered or ALD film isn't made so, and its structure may differ.", "known_errors": "At 34 sites r²SCAN's search was repeated with twice the effort and another seed. Of their 60 forms, 49 kept their energy within 0.05 eV. Seven came out lower, by up to 0.4 eV (about 30% of r²SCAN's gap), and four higher, by up to 0.75. Forms in five compositions were relaxed again in cells eight times as large, in r²SCAN at the lower cutoff and with no new search. Some bare vacancies then gave their electrons to the band, and fell by 0.4 to 1.5 eV (30% of r²SCAN's gap or more), so the small cell can hold forms that a film wouldn't. They were all three neutral ones whose filled level lay within 0.3 eV of the conduction edge, three of 13 from there to 0.7, and seven of nine at +1 within 0.6, but none of 13 deeper forms. With electrons kept at the defect, 39 levels moved by 0.05 eV (root mean square; 4% of that gap), and 81 formation energies by 0.06, but 20 others, in which more than five atoms move over 0.5 Å, by 0.18 (15%). At the same structures, 16 r²SCAN levels differed in VASP by 0.04 eV, and 40 formation energies by 0.07 (root mean squares; 3 and 5% of the gap). From each method's conduction edge, 29 levels lay on average 0.57 eV higher in r²SCAN than in the RPA with G₀W₀'s edge, and 0.40 higher in HSE06 (19 and 14% of G₀W₀'s gap). DD-PBE0's and HISS's differed from the RPA's by 2 and 5% of it (root mean squares), though their gaps are 17% wider. Where the ionised vacancy barely stays at its site, how far it settles depends on the search. ", "lab_check": "We found no measured thermodynamic level or formation energy of this defect in an amorphous film, so those and their trends with composition are unchecked. In crystalline ZnO, each method makes the vacancy deep, with no stable +1 charge, as is observed. Its filled level's depth there was 32% (1.0 eV) less than its absorption peak's energy in HSE06, which misses our bar of 0.8 eV, and 9 to 11% less in DD-PBE0 and HISS. With no bar set, 53 neutral vacancies' filled levels in amorphous InGaZnO₄ were compared with the mean optical depths of states in two sorts of transistor, which were put down to vacancies only by comparison with DFT. On average HSE06's were 17 and 31% too shallow, DD-PBE0's 36 and 13% too deep, and HISS's within 15%. HSE06's gap of amorphous InGaZnO₄ is 21% under measured ones, and DD-PBE0's and HISS's are 8 to 9% over.", "cell": {"atoms": "Ga36 Zn36 O90", "side_Å": 12.71, "film's_density_g/cm³": 5.17}, "site": "cell 3, site 128 (GaZn3), an O that was chosen at random, apart from its cell's others", "that_O_in_the_perfect_film": {"its_metals_(and_how_many_O_each_has)": "Zn at 1.90 Å (3 O), Ga at 1.97 Å (5 O), Zn at 2.01 Å (4 O), Zn at 2.03 Å (4 O)", "Bader_charge_e": -1.29, "electron's_potential_energy_over_the_mean_at_O_eV": -0.25, "atoms_within_3.5_Å_xyz": "O 0.00 0.00 0.00; Zn -1.18 -0.64 -1.35; Ga 1.64 -1.09 0.05; Zn -0.20 2.00 0.15; Zn -0.73 -0.24 1.88; O 2.44 0.63 0.90; O 0.31 -1.86 2.22; O 2.56 -0.36 -1.44; O -2.55 -0.54 1.47; O 1.16 -2.65 -0.80; O -2.04 2.27 0.77; O -2.93 0.28 -1.34; O -0.12 2.82 -1.58; Ga -3.15 0.85 0.44; Ga 1.67 1.37 2.50; O -0.99 -2.19 -2.33; O 0.65 2.88 1.62; O -0.04 0.99 3.25"}, "cell's_gap_eV": {"r²SCAN": 1.62, "HSE06": 2.84, "DD-PBE0": 4.11, "HISS": 3.76, "HSE06, relaxed": 2.87}, "calculated_static_permittivity_in_the_correction": 10.8, "charges": [{"charge": "+2", "starting_structures": "30, of which 20 went to another place or bonding", "has_settled_at_another_O_site": {"its_metals_(and_how_many_O_each_has)": "Ga at 1.84 Å (5 O), Ga at 1.88 Å (4 O), Zn at 1.96 Å (4 O)", "Bader_charge_e": -1.33, "electron's_potential_energy_over_the_mean_at_O_eV": 0.74}, "from_the_chosen_site_Å": 3.0, "film's_change": {"furthest_move": "O by 3.02 Å", "move_over_0.5_Å": "2 O, 1 Zn and 1 Ga", "bonds_broken": "1 Ga–O and 2 Zn–O", "bonds_made": "1 Ga–O and 7 Zn–O"}, "atoms_within_3.5_Å_xyz": "O 1.12 -0.07 1.21; Zn 0.12 -1.71 0.63; Ga 0.38 1.63 1.08; O 0.18 -1.97 -1.29; O -1.94 0.37 -1.39; Ga -0.69 -0.70 -2.22; O 1.25 2.12 -0.55; O -1.57 -2.05 1.34; Ga 2.80 -0.69 0.74; O -1.21 2.66 0.81; O -0.78 0.91 2.91; Zn -2.14 2.21 -0.84; Ga 0.89 2.00 -2.34; O 0.40 0.45 -3.22; O 2.16 -2.48 0.45; O 3.25 -0.08 -0.93; Zn -1.71 -0.85 2.81", "formation_energy_eV": {"r²SCAN": 3.19, "HSE06": 3.59, "DD-PBE0": 4.71, "HISS": 4.67, "HSE06, relaxed": 3.63}, "of_which_the_images'_correction_in_r²SCAN_eV": 0.5, "formation_energy_at_the_chosen_site,_before_it_settles_eV": {"r²SCAN": 4.28, "HSE06": 4.69, "DD-PBE0": 5.8, "HISS": 5.69}}, {"charge": "+1", "starting_structures": "3, of which 1 gave electrons to the conduction band", "trapped_electrons": {"of_the_highest_filled_level": "Zn with 3 O has 25% (and gains 0.34 e), Zn with 4 O has 9% (and gains 0.11 e), Zn with 3 O has 8% (and gains 0.13 e)", "closest_of_those_metals": "Zn–Zn at 2.84 Å, against 2.87 in the perfect film"}, "film's_change": {"furthest_move": "O by 0.84 Å", "move_over_0.5_Å": "1 O and 1 Zn", "bonds_broken": "2 Zn–O", "bonds_made": "2 Zn–O"}, "trapped_electrons'_Kohn–Sham_level_eV": {"r²SCAN": -0.77, "HSE06": -1.35, "DD-PBE0": -2.43, "HISS": -1.84, "HSE06, relaxed": -1.62}, "formation_energy_eV": {"r²SCAN": 4.94, "HSE06": 5.12, "DD-PBE0": 5.79, "HISS": 6.03, "HSE06, relaxed": 5.11}, "of_which_the_images'_correction_in_r²SCAN_eV": 0.13}, {"charge": "0", "starting_structures": "35, of which 2 gave electrons to the conduction band", "trapped_electrons": {"of_the_highest_filled_level": "Zn with 2 O has 17% (and gains 0.52 e), Zn with 3 O has 13% (and gains 0.37 e), Zn with 3 O has 12% (and gains 0.29 e)", "closest_of_those_metals": "Zn–Zn at 2.55 Å, against 2.87 in the perfect film"}, "film's_change": {"furthest_move": "Zn by 0.42 Å", "bonds_broken": "1 Zn–O"}, "atoms_within_3.5_Å_xyz": "Zn -0.99 -0.48 -1.10; Zn -0.62 -0.29 1.49; Zn -0.31 1.86 0.16; Ga 1.77 -1.24 0.12; O 2.30 0.52 0.87; O 0.42 -1.89 2.06; O 2.50 -0.41 -1.43; O -2.52 -0.55 1.46; O 1.17 -2.72 -0.75; O -0.92 -2.01 -2.23; O -0.05 0.74 3.11; O -0.10 2.81 -1.53; O -2.91 0.30 -1.33; O -2.11 2.31 0.77; Ga 1.61 1.32 2.48; Ga -3.17 0.85 0.46; O 0.59 2.86 1.62; Ga 3.13 1.35 -0.76", "trapped_electrons'_Kohn–Sham_level_eV": {"r²SCAN": -1.36, "HSE06": -2.12, "DD-PBE0": -3.23, "HISS": -2.7, "HSE06, relaxed": -2.02}, "formation_energy_eV": {"r²SCAN": 4.14, "HSE06": 3.99, "DD-PBE0": 4.14, "HISS": 4.51, "HSE06, relaxed": 3.98}}], "level_(+2/0)_from_the_conduction_edge_eV": {"r²SCAN": 0.48, "HSE06": 0.2, "DD-PBE0": -0.29, "HISS": -0.08, "HSE06, relaxed": 0.18}, "stable_charge_at_the_conduction_edge,_before_any_hop": {"r²SCAN": "+2", "HSE06": "+2", "DD-PBE0": "0", "HISS": "0", "HSE06, relaxed": "+2"}, "those_methods_agree_on_it": false, "levels_with_every_charge_at_the_chosen_site_eV": {"(+2/0)": {"r²SCAN": -0.07, "HSE06": -0.35, "DD-PBE0": -0.83, "HISS": -0.59}, "(+2/+1)": {"r²SCAN": 0.66, "HSE06": 0.43, "DD-PBE0": 0.0, "HISS": 0.34}, "(+1/0)": {"r²SCAN": -0.8, "HSE06": -1.12, "DD-PBE0": -1.65, "HISS": -1.53, "HSE06, relaxed": -1.13}}, "correlation_energy_U_there,_the_second_electron's_level_less_the_first's_eV": {"r²SCAN": -1.45, "HSE06": -1.55, "DD-PBE0": -1.65, "HISS": -1.87}, "note_on_the_runs": "A run of rough relaxations has up to four, with the time of all and the steps of the longest.", "run_times": ["rough r²SCAN relaxations of a search, in our DFT code, 27 runs (161 to 162 atoms): 91 to 2,010 s each on 4 vCPUs (AMD EPYC, Intel Xeon).", "relaxations with a learned potential, and not DFT, 2 runs (161 atoms): 6 to 7 s each on one shared H100.", "rough r²SCAN relaxations of a search, in our DFT code, 17 runs (161 to 162 atoms): 10 to 33 s each on one H100.", "r²SCAN relaxation and single point, in our DFT code, 3 runs (161 to 162 atoms): 170 to 425 s each on 8 vCPUs (AMD EPYC, AMD EPYC 9755, Intel Xeon).", "single points in HSE06, DD-PBE0, HISS, with the search for lower states, in our DFT code, 5 runs (161 to 162 atoms): 36 to 93 s each on one H100.", "HSE06 relaxation and single point, in our DFT code, 5 runs (161 to 162 atoms): 20 to 55 s each on one H100.", "r²SCAN relaxation and single point, in our DFT code, 2 runs (161 atoms): 12 to 17 s each on one H100.", "r²SCAN relaxation or saddle search and single point, in our DFT code, with no result as it stopped with an error: 3 s on one H100.", "the molecule O₂ in each method, in our DFT code (2 atoms): 79 s on one H200.", "r²SCAN force constants by finite differences, in our DFT code (162 atoms): 242 s on 8 vCPUs (AMD EPYC).", "single points in r²SCAN, HSE06, DD-PBE0, HISS, with the search for lower states, in our DFT code (162 atoms): 125 s on one H100.", "single points in HSE06, with the search for lower states, in our DFT code (162 atoms): 37 s on one H100."]}